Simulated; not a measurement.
{"formula": "AlAs", "space_group": "F-43m", "property": "sound speeds, the Debye temperature, and rough estimates of the thermal conductivity", "method": {"name": "Christoffel's equation for sound, starting from the crystal as relaxed in rVV10", "program": "VASP 6.6.1", "run_in": "rVV10", "by_quantity": ["Debye temperature, longitudinal speed of sound, transverse speed of sound: rVV10, from the elastic constants"], "in_general": "The elastic constants, from strained cells in the ground state's own method, give the speeds and the Debye temperature. Cahill's model gives the conductivity of a glass, and Slack's formula a rough one for the crystal, with no scattering calculated and the anharmonicity guessed from Poisson's ratio. In our test on 51 measured crystals, with r²SCAN's elastic constants, Slack's was typically off by a factor of 2.6, either way. The ground state's own program gives the stresses. Our own scripts fit the elastic constants to them, and apply the published formulas."}, "values": {"longitudinal_sound_speed_of_a_polycrystal_in_km/s": 5.75, "shear_sound_speed_of_a_polycrystal_in_km/s": 3.34, "Debye_mean_of_the_sound_speeds_in_km/s": 3.67, "highest_sound_speed_in_any_direction_in_km/s": 6.12, "lowest_sound_speed_in_any_direction_in_km/s": 2.75, "acoustic_impedance_of_a_polycrystal_in_MRayl": 20.4, "Debye_temperature_from_the_elastic_constants_in_K": 380, "least_lattice_thermal_conductivity_at_300_K_by_Cahill's_model_in_W/(m_K)": 0.76, "lattice_thermal_conductivity_at_300_K_by_Slack's_formula_in_W/(m_K)": 24.6}, "structure": {"cell": {"a": 5.754}, "sites": [["Al", "4a", 0, 0, 0], ["As", "4c", 0.25, 0.25, 0.25]], "relaxed_in": "rVV10", "starting_structure": "a measured one from the Crystallography Open Database"}, "notes_on_the_results": {"notes": ["Sound, from the elastic constants by VASP's rVV10: in a polycrystal 5.75 km/s lengthwise and 3.34 in shear, from a bulk modulus of 64.9 GPa, a shear modulus of 39.6 GPa and a density of 3.55 g/cm³. Its acoustic impedance is 20.4 MRayl.", "The three waves' speeds in km/s are 5.33, 3.80 and 3.80 along a. Over all directions they range from 2.75 to 6.12.", "Debye temperature: 380 K, from a mean speed of 3.67 km/s, which is over the single crystal's directions and weights the slowest waves most.", "Cahill's model gives 0.76 W/(m K) at 300 K for the conductivity that its lattice would have as a glass, which is roughly the least that it could have.", "Slack's formula gives 25 W/(m K) at 300 K, for 2 atoms in the primitive cell and a Grüneisen parameter of 1.48, which is only guessed from Poisson's ratio, 0.25. No scattering of phonons was calculated."]}, "run_times": {"this_calculation": ["The learned potential PET-OMat, finite-difference Hessian to precondition DFT's relaxation, 2 runs (2 atoms): 9 s each on 4 vCPUs (AMD EPYC).", "VASP, rVV10 relaxation in a fixed cell for the elastic constants, 2 runs (2 atoms, 7×7×7 k-mesh, 2 steps): 26 s each on 16 vCPUs (AMD EPYC).", "Together these used 15 vCPU-minutes."]}}